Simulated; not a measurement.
{"material": "amorphous Zr₅₈Cu₄₂", "family": "amorphous metals", "design": {"base": "Zr", "second": "Cu", "second_percent": 42, "third": null, "third_percent": 0, "fourth": null, "fourth_percent": 0}, "nominal_atomic_percent": {"Cu": 42.0, "Zr": 58.0}, "method": "One cell of this glass, which learned potentials quenched from the melt and DFT then relaxed. One cell's values scatter about the glass's. So fast a quench leaves more disorder than a real glass has, and the composition may really crystallise or unmix. VASP then calculated the cells in r²SCAN at one k-point, without spin. A cell counts as relaxed if no force is over 0.15 eV/Å. For the moduli, our DFT code relaxed the atoms of this cell further, to a tolerance of 0.01 eV/Å, in r²SCAN at one k-point, at VASP's volume and with spin treated as in VASP. No atom moved by more than 0.04 Å. Our DFT code then relaxed the atoms again under each of six strains, at ±1%. A cell gives no moduli if an atom then moves by over 0.15 Å. One k-point is coarse for a metal, so a finer mesh could move the moduli either way. The moduli are Voigt's averages, an upper bound. Neighbours are counted within the mean of their solid-angle shells, and their means are over the atoms. The mean bond length averages each kind of bond's median. The formation energy is from the elements' crystals and molecules, whose runs had their own cutoff and k-meshes, with no correction.", "check_against_measurements": {"summary": "Against measurements on amorphous metals, this method's mean error, and its root-mean-square error in a change, were: density 3% high and 9% (31 cases); Young's modulus 9% low and 17% (58 cases, and 2 with no value). Over amorphous materials of all sorts, they were 1% high and 2% for 50 bond lengths, and 1% high and 13% for 53 coordination numbers. No formation energy or thermal conductivity was compared. Magnetisations were compared almost only for alloys rich in Fe, Co and Ni. The spins start parallel, so a dilute alloy can keep a moment here and really be no ferromagnet, as Co₄₅Y₅₅ did, with 0.12 T. Moduli for which DFT relaxed the atoms under strain, as here, weren't compared with measurements. In those that were, a learned potential proposed how the atoms shift, which relaxes them less fully, and so gives stiffer values. So this record's method is probably further below measured moduli, on average, than that comparison shows.", "properties": {"density": {"bar": "missed, with an error in a change of 9%, against a bar of 5.5% and 80% for predicting no change", "least_change_taken_as_resolved": "10%"}, "Young's modulus": {"bar": "unchecked", "least_change_taken_as_resolved": "22%"}}}, "atoms_in_the_cell": {"Cu": 42, "Zr": 58}, "density_g_per_cm3": 7.205, "youngs_modulus_gpa": 49.66, "mean_coordination": 12.08, "mean_bond_length_angstrom": 2.956, "formation_energy_ev_per_atom": -0.031, "bulk_modulus_gpa": 111.496, "shear_modulus_gpa": 17.415, "failures": [], "structure_from_the_learned_potential": {"cubic_cell_side_angstrom": 12.252, "positions_angstrom": {"Cu": [[0.882, 7.0, 4.212], [11.688, 1.378, 7.22], [9.209, 9.804, 9.635], [3.407, 0.079, 1.452], [10.952, 11.899, 0.267], [6.089, 7.035, 10.147], [11.731, 11.413, 4.68], [2.208, 10.306, 1.933], [9.403, 3.867, 3.617], [5.801, 11.597, 6.503], [4.668, 9.928, 1.835], [1.858, 3.097, 10.899], [6.253, 1.603, 7.861], [5.734, 9.335, 4.944], [9.009, 1.472, 0.145], [3.777, 1.062, 11.306], [11.465, 10.57, 10.411], [5.461, 7.716, 2.903], [0.21, 6.419, 6.803], [5.115, 1.89, 2.56], [2.926, 1.265, 3.52], [5.478, 3.769, 6.697], [11.79, 7.595, 0.61], [9.547, 4.015, 1.033], [7.449, 0.379, 2.966], [9.864, 1.733, 2.27], [0.438, 9.985, 0.227], [8.476, 11.473, 11.779], [9.638, 8.15, 2.456], [2.025, 11.307, 4.41], [6.528, 4.153, 4.05], [1.383, 4.859, 0.652], [7.28, 6.529, 7.718], [3.508, 6.273, 3.742], [10.131, 9.516, 4.7], [11.766, 2.812, 3.164], [5.196, 2.854, 0.001], [1.065, 11.662, 6.695], [7.527, 7.694, 0.305], [9.557, 6.428, 0.378], [7.909, 8.069, 4.648], [1.746, 8.023, 8.176]], "Zr": [[8.309, 4.753, 5.906], [6.839, 5.024, 11.88], [10.058, 1.26, 4.847], [3.966, 8.667, 9.469], [7.819, 11.696, 8.44], [11.315, 5.507, 2.292], [11.426, 4.009, 5.768], [7.891, 6.052, 2.636], [7.041, 4.188, 8.891], [4.035, 3.501, 4.521], [2.776, 6.782, 6.176], [9.147, 2.215, 7.742], [8.672, 7.072, 10.074], [3.149, 8.91, 3.961], [1.057, 1.623, 5.217], [1.508, 10.457, 9.199], [3.614, 5.29, 11.365], [10.731, 11.191, 7.483], [9.189, 8.409, 7.181], [7.384, 2.86, 1.84], [1.546, 5.49, 9.083], [4.848, 4.989, 1.9], [6.302, 9.062, 7.698], [9.377, 3.664, 10.607], [12.159, 9.227, 2.827], [1.587, 7.884, 11.126], [3.873, 1.157, 6.489], [2.688, 2.603, 1.19], [10.269, 0.628, 10.122], [7.254, 9.593, 2.281], [4.227, 2.908, 9.385], [11.726, 2.535, 0.298], [5.76, 6.524, 5.332], [4.704, 11.692, 9.176], [7.077, 1.635, 10.533], [4.873, 7.711, 0.239], [9.871, 9.239, 12.212], [2.255, 3.746, 6.968], [4.555, 5.876, 8.349], [10.46, 6.863, 4.858], [8.027, 10.938, 5.282], [1.153, 0.271, 11.544], [11.95, 3.071, 9.232], [6.914, 1.767, 5.218], [3.425, 10.108, 6.686], [2.134, 7.232, 1.654], [0.535, 0.277, 2.349], [1.863, 1.109, 8.663], [10.261, 5.406, 8.148], [3.429, 10.431, 11.774], [0.354, 9.101, 6.064], [9.671, 11.343, 2.479], [5.982, 0.027, 0.601], [1.523, 4.459, 3.633], [11.696, 5.491, 11.164], [11.491, 8.083, 9.153], [6.574, 9.808, 10.917], [4.886, 11.746, 3.829]]}}, "structure_relaxed_by_dft": {"cubic_cell_side_angstrom": 12.242, "positions_angstrom": {"Cu": [[0.999, 6.988, 4.245], [11.652, 1.268, 7.23], [9.155, 9.758, 9.635], [3.406, 0.096, 1.451], [10.907, 11.936, 0.304], [6.063, 7.03, 10.176], [11.74, 11.352, 4.651], [2.217, 10.284, 1.868], [9.429, 3.944, 3.62], [5.784, 11.589, 6.441], [4.695, 9.982, 1.741], [1.849, 3.125, 10.891], [6.227, 1.616, 7.892], [5.734, 9.319, 4.931], [8.953, 1.436, 0.139], [3.814, 1.07, 11.309], [11.378, 10.511, 10.491], [5.451, 7.706, 2.894], [0.415, 6.268, 6.67], [5.092, 1.884, 2.514], [2.931, 1.237, 3.526], [5.449, 3.782, 6.704], [11.72, 7.656, 0.604], [9.511, 4.044, 1.0], [7.538, 0.438, 2.975], [9.816, 1.779, 2.275], [0.371, 10.053, 0.287], [8.443, 11.458, 11.68], [9.662, 8.176, 2.532], [2.004, 11.273, 4.36], [6.61, 4.187, 4.09], [1.378, 4.87, 0.539], [7.261, 6.492, 7.779], [3.522, 6.196, 3.853], [10.159, 9.474, 4.773], [11.738, 2.791, 3.208], [5.212, 2.875, 0.044], [1.008, 11.602, 6.629], [7.437, 7.664, 0.302], [9.515, 6.46, 0.39], [7.938, 8.109, 4.59], [1.688, 7.958, 8.246]], "Zr": [[8.367, 4.779, 5.999], [6.911, 5.007, 11.866], [10.058, 1.194, 4.859], [3.901, 8.682, 9.458], [7.847, 11.676, 8.348], [11.315, 5.532, 2.232], [11.398, 3.9, 5.812], [7.894, 6.067, 2.65], [6.979, 4.142, 8.927], [4.111, 3.493, 4.478], [2.981, 6.997, 6.251], [9.122, 2.193, 7.717], [8.675, 7.014, 10.053], [3.183, 8.902, 3.881], [1.08, 1.641, 5.217], [1.345, 10.42, 9.142], [3.707, 5.284, 11.357], [10.724, 11.04, 7.471], [9.043, 8.4, 7.164], [7.346, 2.917, 1.862], [1.597, 5.42, 9.12], [4.868, 5.049, 1.887], [6.2, 9.061, 7.669], [9.349, 3.564, 10.563], [12.201, 9.188, 2.853], [1.534, 7.914, 11.157], [3.892, 1.194, 6.427], [2.673, 2.623, 1.192], [10.262, 0.565, 10.086], [7.26, 9.615, 2.282], [4.128, 2.936, 9.357], [11.709, 2.559, 0.322], [5.85, 6.517, 5.347], [4.694, 11.688, 9.078], [6.931, 1.553, 10.559], [4.809, 7.76, 0.235], [9.722, 9.224, 0.019], [2.24, 3.859, 6.838], [4.569, 5.882, 8.376], [10.488, 6.789, 4.894], [8.033, 10.973, 5.272], [1.098, 0.342, 11.495], [11.921, 3.002, 9.214], [6.925, 1.811, 5.273], [3.373, 10.189, 6.638], [2.155, 7.133, 1.674], [0.532, 0.305, 2.348], [1.934, 1.085, 8.564], [10.48, 5.472, 8.105], [3.395, 10.518, 11.668], [0.337, 8.958, 6.142], [9.732, 11.32, 2.542], [6.045, 12.234, 0.666], [1.507, 4.443, 3.628], [11.638, 5.502, 11.136], [11.408, 8.086, 9.231], [6.524, 9.795, 10.875], [4.924, 11.747, 3.797]]}}, "run_times": ["tight r²SCAN relaxation in our DFT code, 6 runs (100 atoms): 53 to 195 s each on 16 vCPUs (AMD EPYC, Intel Xeon).", "r²SCAN relaxations in our DFT code at a strain of each sign, 27 runs (100 atoms): 70 to 215 s each on 16 vCPUs (AMD EPYC, Intel Xeon)."]}